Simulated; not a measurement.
{"formula": "CaYAgS3", "space_group": "Cmcm", "property": "orbital make-up of the electronic states", "method": {"name": "r²SCAN, with Löwdin's projections of the states", "program": "our DFT code", "known_error": "In our tests on 61 crystals, our DFT code and VASP agreed within 0.05 eV on a centre and 1 point on a share nine times in ten, but another choice of orbitals often changes a share by 10 to 60% of itself, and typically moves a centre by 0.1 eV, or by 0.3 for an early metal's d and 0.7 for a metal's p."}, "notes": ["Our DFT code projects the states on free atoms' orbitals, made orthogonal by Löwdin's method, and our own script averages over energy, so counts and shares are approximate.", "A shell's centre is the mean energy of the middle 80% of its filled states, over all its element's atoms, and its marks are the means around their 10% and 90% points. Its count includes its share of the bonds, so a formally empty shell has one too.", "Energies are from the valence-band top, and states are counted down to −12 eV, or −17 for Y 4d and S 3p. A shell may have gaps between its marks, so its centre is a mean and needn't be a level. Weight in a distant band can pull a mark far out, and the centre too.", "The shares of the highest filled and the lowest empty state are means over any states that are degenerate with them. Those within 0.3 eV can differ, since a flatter band nearby can outweigh that state.", "The rest of the states lies in shells that aren't named, such as most elements' outer s, or in no orbital, as between the atoms. Most metals' empty p shells aren't projected on, so their neighbours' counts and shares take in part of that weight.", "The empty d shell of Ca is projected on for the shares, and not for the counts.", "The d shells of Ca and Y are wide enough to take in part of the neighbours' states, so their weight in the filled states can be too high.", "The remaining notes are on the crystal's structure and ground state.", "r²SCAN puts Cu's and Ag's filled d levels too high, so such a compound's gap is typically 0.6 to 1.1 eV too narrow, and can close."], "structure": {"cell": {"a": 3.939, "b": 12.929, "c": 10.362}, "sites": [["Ag", "4c", 0, 0.4788, 0.25], ["Ca", "4c", 0, 0.7569, 0.25], ["Y", "4a", 0, 0, 0], ["S", "4c", 0, 0.0999, 0.25], ["S", "8f", 0, 0.3588, 0.0637]], "relaxed_in": "r²SCAN", "starting_structure": "a calculated one from the Alexandria database"}, "values": {"filled_shells": {"Ag 4d": {"electrons_per_atom": 9.7, "centre_eV": -4.06, "lower_mark_eV": -4.9, "upper_mark_eV": -1.5}, "Y 4d": {"electrons_per_atom": 1.9, "centre_eV": null, "lower_mark_eV": null, "upper_mark_eV": -1.1}, "S 3p": {"electrons_per_atom": 5.0, "centre_eV": -2.42, "lower_mark_eV": -4.6, "upper_mark_eV": -0.8}}, "shares_within_0.3_eV_of_the_valence_band_top_percent": {"S 3p": 77, "Ag 4d": 17, "Y 4d": 2, "Ca 3d": 2, "the rest": 2}, "shares_within_0.3_eV_of_the_conduction_band_bottom_percent": {"Y 4d": 60, "Ca 3d": 20, "S 3p": 8, "Ag 4d": 3, "the rest": 9}, "shares_of_the_highest_filled_state_percent": {"S 3p": 80, "Ag 4d": 16, "Ca 3d": 1, "the rest": 3}, "shares_of_the_lowest_empty_state_percent": {"Y 4d": 60, "Ca 3d": 20, "S 3p": 7, "Ag 4d": 4, "the rest": 9}}, "ground_state": {"method": "r²SCAN", "program": "our DFT code", "energy_above_hull_meV_per_atom": 87, "magnetic_order": "none"}, "notes_on_the_results": {"notes": ["Part of Y 4d lies far down, among the s bands, which pull its lower mark down to −11.3 eV, and can pull its centre too, which comes out at −3.49 eV, so neither is given as a value."]}, "run_times": {"this_property": ["Our DFT code, r²SCAN single point with density of states, 2 runs (12 atoms, 147 k-points, 1,350-point k-mesh for the density of states): 20 to 24 s each on 16 vCPUs (AMD EPYC).", "Of these, the runs added for the analysis of the shells (methods run: r²SCAN) used 6.4 vCPU-minutes.", "Of these, the runs added for the analysis of the band edges (methods run: r²SCAN) used 5.3 vCPU-minutes.", "A calculation may also rest on runs that weren't added for it."]}}